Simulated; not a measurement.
{"formula": "K2CoCl2F2", "space_group": "C2/m", "property": "band gap", "method": {"name": "HSE06, without phonons or spin–orbit coupling", "program": "dft", "known_error": "In our tests on 44 magnetic insulators of 3d metals, HSE06 missed the measured gap, mostly an edge of absorption, by 0.7 eV on average, and was usually too wide."}, "notes": ["Excitations within a partly filled d shell can absorb light far below this gap.", "Coordinates of k are in the reciprocal axes of the conventional cell.", "The remaining notes are on the crystal's structure and ground state.", "r²SCAN+U can choose the wrong magnetic order, or give one to a crystal that really has none."], "caution": "The crystal's structure or ground state is in some doubt; see the notes after the results.", "structure": {"cell": {"a": 12.495, "b": 3.826, "c": 7.046, "beta": 121.01}, "sites": [["K", "4i", 0.1808, 0, 0.7146], ["Co", "2a", 0, 0, 0], ["Cl", "4i", 0.4541, 0, 0.7226], ["F", "4i", 0.1715, 0, 0.0749]], "relaxed_in": "r²SCAN+U (U = 2.3 eV on Co)", "starting_structure": "a calculated one from the Alexandria database"}, "values": {"band_gap_eV": 4.78, "gap_type": "direct", "valence_top_at": "zone-boundary point k = (0.5, 0.5, 0)", "conduction_bottom_at": "zone-boundary point k = (0.5, 0.5, 0)", "least_direct_gap_eV": 4.78, "sizes_of_the_largest_moments_within_atomic_spheres_μB": {"Co": 2.55}}, "ground_state": {"method": "r²SCAN+U", "program": "dft", "energy_above_hull_meV_per_atom": 40, "band_gap_eV": 3.62, "magnetic_order": "ferromagnetic", "kind_of_order_is_decided_in_this_method": false}, "notes_on_the_results": {"notes": ["Both edges belong to the minority spin.", "The remaining notes are on the crystal's structure and ground state.", "The magnetic order is undecided, since the lowest states are too close to rank with confidence."]}, "run_times": {"this_property": ["HSE06 single point with band energies (7 atoms, 45 k-points, bands at 7 k-points, spin-polarised): 40 s on 16 vCPUs (Intel Xeon)."]}}